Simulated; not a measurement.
{"formula": "CoZn7", "space_group": "Fm-3m", "property": "magnetocrystalline anisotropy and orbital moments", "method": {"name": "r²SCAN with spin–orbit coupling, by second variation with a local stand-in for r²SCAN's exchange–correlation kernel in the spins' response", "program": "dft", "known_error": "We haven't tested its orbital moments against measurements."}, "notes": ["Orbital moments are means over a site's atoms, within atomic spheres, in second variation, and positive where parallel to the atom's spin.", "The finest k-mesh has 343 points, with 69 empty bands and a smearing of 0.1 eV.", "The remaining notes are on the crystal's structure and ground state.", "r²SCAN puts the magnetic metals Cr, Fe and Co too low in energy beside many of their compounds, so one that has been made can seem unstable, most of all where that element is among its competing phases.", "r²SCAN can give a metal moments that are too large, or that the real one lacks, and can choose the wrong order."], "structure": {"cell": {"a": 7.517}, "sites": [["Co", "4a", 0, 0, 0], ["Zn", "4b", 0.5, 0.5, 0.5], ["Zn", "24d", 0, 0.25, 0.25]], "relaxed_in": "r²SCAN", "starting_structure": "a calculated one from the Alexandria database"}, "values": {"anisotropy_constant_MJ_per_m3": null, "spin_magnetisation_T": 0.12, "orbital_moments_μB": {"spins along a": {"Co": 0.075}}}, "ground_state": {"method": "r²SCAN", "program": "dft", "energy_above_hull_meV_per_atom": 74, "magnetic_order": "ferromagnetic"}, "notes_on_the_results": {"notes": ["Spin–orbit coupling is added to the collinear state by second variation. In r²SCAN the spin moments within atomic spheres are Co 1.28 μB.", "The crystal and its order are cubic, so to second order in the coupling no direction is favoured. The fourth-order constant that is left isn't calculated. In a metal it is usually some hundredths of a MJ/m³, but can be much more where an atom has a large orbital moment."]}, "run_times": {"this_property": ["r²SCAN single point with force-theorem magnetic anisotropy (8 atoms, 7×7×7 k-mesh, spin-polarised): 39 s on 4 vCPUs (Intel Xeon)."]}}